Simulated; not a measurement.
{"formula": "ScInIrO6", "space_group": "P-31c", "property": "effective masses", "method": {"name": "r²SCAN without spin–orbit coupling or phonons, as the bare bands' conductivity masses, averaged over each edge's carriers at 300 K", "program": "The DFT code and BoltzTraP2 26.3.1"}, "notes": ["A carrier's mass is the harmonic mean over directions.", "The distance to the next band is the least at one k-point, among the states within 0.1 eV of the edge.", "The masses are averaged over magnetic domains.", "Spin–orbit coupling on its heavy atoms can change the masses markedly.", "The moments are held in their order, which a real crystal may have lost at 300 K. Another order, even of nearly the same energy, can halve or double a heavy mass.", "The remaining notes are on the crystal's structure and ground state.", "The magnetic orders were compared without spin–orbit coupling, which is strong on Ir, and can change which is lowest.", "r²SCAN can choose the wrong magnetic order, or give one to a crystal that really has none."], "caution": "Some of these results are doubtful; see the notes after them.", "structure": {"cell": {"a": 5.212, "c": 9.074}, "sites": [["Sc", "2c", "1/3", "2/3", 0.25], ["In", "2b", 0, 0, 0], ["Ir", "2d", "2/3", "1/3", 0.25], ["O", "12i", 0.0226, 0.3613, 0.6321]], "relaxed_in": "r²SCAN", "starting_structure": "a calculated one from the Alexandria database"}, "values": {"electron_mass_mₑ": 3.3, "electron_masses_by_direction_mₑ": {"in the ab plane": 3.4, "along c": 3.0}, "electron_density_of_states_mass_mₑ": 4.1, "effective_density_of_conduction_states_at_300_K_per_cm3": 2.1e+20, "distance_to_the_next_conduction_band_of_its_spin_eV": 0.0, "hole_mass_mₑ": 3.4, "hole_masses_by_direction_mₑ": {"in the ab plane": 5.0, "along c": 2.1}, "hole_density_of_states_mass_mₑ": 4.1, "effective_density_of_valence_states_at_300_K_per_cm3": 2.1e+20, "distance_to_the_next_valence_band_of_its_spin_eV": 0.0}, "ground_state": {"method": "r²SCAN", "program": "dft", "energy_above_hull_meV_per_atom": 67, "magnetic_order": "antiferromagnetic", "kind_of_order_is_decided_in_this_method": false}, "notes_on_the_results": {"notes": ["Two bands of one spin meet at the conduction bottom, to within 5 meV.", "The gap of these bands, 0.56 eV, is well under HSE06's, 1.70, but HSE06 can overstate the gaps of such compounds, so either may be the nearer.", "The real crystal may be a metal, without these band edges.", "The magnetic cell is twice as large as the crystal's primitive cell. That folds the bands, so the next band can be the same one, brought from another wavevector.", "The remaining notes are on the crystal's structure and ground state.", "The magnetic order is undecided, since the states that were compared may fill their orbitals differently.", "Without a U, the gap in r²SCAN of a compound with moments on an open d shell can be several times too narrow."], "on_the_method": {"known_error": "We have no test on magnets or on bands as narrow as its electrons' and holes', whose masses depend strongly on the functional, and whose real carriers often hop as small polarons."}}, "run_times": {"this_property": ["r²SCAN single point with band energies, 2 runs (36 atoms, 90 k-points, spin-polarised): 30 s (bands at 46 k-points) and 1.7 min (bands at 286 k-points) on 16 vCPUs (AMD EPYC).", "r²SCAN single point with band energies, 4 runs (36 atoms, 90 k-points, spin-polarised): from 21 s (bands at 1 k-point) to 3.2 min (bands at 320 k-points) on 16 vCPUs (AMD EPYC), summing to 7.2 min.", "BoltzTraP2, band interpolation and Boltzmann transport (36 atoms, 24 bands, 493 irreducible k-points): 8 s on 4 vCPUs (AMD EPYC).", "Together these used 2.5 vCPU-hours."]}}